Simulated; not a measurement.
{"formula": "GaCrTeO6", "space_group": "P4_2nm", "property": "band gap and magnetic moments under pressure", "method": {"name": "r²SCAN+U (U = 1 eV on Cr), from cells of slightly less and more volume with the shape and atoms relaxed, at 0 K", "program": "dft", "known_error": "In our tests of r²SCAN on nine mostly stiff crystals without moments, the gap's dE/d ln V was on average 1.0 eV from the measured one and its dE/dP 7 meV per GPa, though a soft crystal's error per GPa can be many times that, and those tests say nothing of a magnet's slopes."}, "notes": ["The slopes leave out spin–orbit coupling, which can change them.", "The remaining notes are on the crystal's structure and ground state.", "In our tests on oxides, the gap in r²SCAN with a U missed measured ones by 0.5 eV on average, and was about as often too wide as too narrow.", "r²SCAN+U can choose the wrong magnetic order, or give one to a crystal that really has none."], "structure": {"cell": {"a": 4.556, "c": 9.022}, "sites": [["Ga", "2a", 0, 0, 0], ["Cr", "2a", 0, 0, 0.331], ["Te", "2a", 0, 0, 0.6658], ["O", "4c", 0.1925, 0.1925, 0.829], ["O", "4c", 0.1932, 0.1932, 0.5026], ["O", "4c", 0.1992, 0.1992, 0.1644]], "relaxed_in": "r²SCAN+U (U = 1 eV on Cr)", "starting_structure": "a calculated one from the Alexandria database"}, "values": {"gap_slope_with_pressure_meV_per_GPa": 27.5, "gap_slope_with_log_volume_eV": -5.94, "least_direct_gap_slope_with_log_volume_eV": -6.15, "log_moment_slope_with_log_volume": 0.14, "hydrostatic_bulk_modulus_GPa": 216}, "ground_state": {"method": "r²SCAN+U", "program": "dft", "energy_above_hull_meV_per_atom": 0, "band_gap_eV": 2.26, "band_gap_with_spin_orbit_eV": 2.26, "magnetic_order": "antiferromagnetic"}, "notes_on_the_results": {"notes": ["With 2% less and more volume (steps of 0.02 in ln V), and the shape and atoms relaxed, in the same magnetic order, the pressure changes by +4.54 and −4.11 GPa, which is a bulk modulus of 216 GPa. Each 1% of volume changes a by 0.39% and c by 0.22%.", "The r²SCAN+U gap changes by +121 meV when squeezed and by −117 meV when stretched, so dE/d ln V is −5.94 eV and dE/dP is 27.5 meV per GPa.", "The least direct gap changes by +125 meV when squeezed and by −122 meV when stretched, so its dE/d ln V is −6.15 eV and its dE/dP is 28.5 meV per GPa.", "The integral of the spin density's size, which is 0.35 μB per atom, changes by −0.28% when squeezed and by +0.29% when stretched, so d ln m/d ln V is 0.14."]}, "run_times": {"this_property": ["r²SCAN+U relaxation in a fixed cell, 7 runs (36 atoms, 108 k-points, spin-polarised): from 78 s (2 steps) to 2.3 min (4 steps) on 16 vCPUs (AMD EPYC), summing to 12 min.", "r²SCAN+U single point with band energies, 3 runs (36 atoms, 108 k-points, bands at 47 k-points, spin-polarised): 74 to 91 s each on 16 vCPUs (AMD EPYC), summing to 4.2 min.", "Together these used 4.4 vCPU-hours."]}}